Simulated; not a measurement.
{"formula": "Sc5Se7", "space_group": "C2/m", "property": "Bader charges", "method": {"name": "r²SCAN, with Bader's analysis of the density", "program": "our DFT code", "known_error": "In our tests on over 100 crystals, our DFT code's and VASP's mean charges of an element differed by 0.01 e in the median, and by about 0.3 e at most, in perchlorates, where our DFT code's match a calculation with all the electrons."}, "notes": ["Sites are numbered by element in the order of the structure's list, and are given only where an element's atoms differ by 0.05 e or more.", "A Bader charge is not an oxidation state: in a salt it's usually smaller, and in an alloy it also counts how the atoms share the space.", "Our own script averages the atoms' charges, and gives any maximum of the density on a bond between two like atoms of a non-metal or metalloid to those atoms.", "Electrons between the atoms, as in an electride, count as an atom's unless the density has a maximum there."], "structure": {"cell": {"a": 12.623, "b": 3.744, "c": 11.638, "beta": 104.1}, "sites": [["Sc", "2a", 0, 0, 0], ["Sc", "4i", 0.1131, 0, 0.4231], ["Sc", "4i", 0.3001, 0, 0.1843], ["Se", "2d", 0, 0.5, 0.5], ["Se", "4i", 0.0391, 0, 0.7853], ["Se", "4i", 0.2586, 0, 0.6456], ["Se", "4i", 0.3417, 0, 0.9498]], "relaxed_in": "r²SCAN", "starting_structure": "a calculated one from the Alexandria database"}, "values": {"mean_charges_e": {"Sc": 1.77, "Se": -1.26}, "charges_of_unlike_sites_e": {"Se1": -1.28, "Se2": -1.22, "Se3": -1.29, "Se4": -1.27}, "mean_basin_volumes_Å3": {"Sc": 11.1, "Se": 30.2}}, "ground_state": {"method": "r²SCAN", "program": "our DFT code", "energy_above_hull_meV_per_atom": 67, "magnetic_order": "none"}, "run_times": {"this_property": ["Our DFT code, r²SCAN single point with Bader charges (12 atoms, 400 k-points): 21 s on 16 vCPUs (AMD EPYC)."]}}